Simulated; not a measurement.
{"formula": "Sn2P2O7", "space_group": "P2_1/c", "property": "electronic permittivity and Born charges", "method": {"name": "HSE06 perturbation theory, with the ions held, on the structure from r²SCAN", "program": "dft", "known_error": "In our tests of HSE06 on 19 crystals without moments, the electronic permittivity was typically 2% from the measured one, and at worst 35% too low."}, "notes": ["Those differ slightly, which adds to the error of any difference between the runs, and can by itself fail a check.", "The indices and the reflectance, at normal incidence, hold well below the gap and above the vibrations, and the polarisability is by Clausius and Mossotti's relation. A single permittivity is a mean over directions, and the single index and the reflectance follow from the mean electronic permittivity. The principal indices are listed lowest first, and the birefringence is their spread.", "Tensors have x along a and y in the plane of a and b, and a Born tensor is that of the atom at its site's listed position, with a row for each direction of the field. An element's sites are numbered in the structure's order.", "The values leave out spin–orbit coupling.", "The remaining notes are on the crystal's structure and ground state.", "The gap in r²SCAN is typically 20 to 30% too narrow, by our tests."], "caution": "Some of these results are doubtful; see the notes after them.", "structure": {"cell": {"a": 5.227, "b": 9.661, "c": 7.443, "beta": 115.21}, "sites": [["Sn", "4e", 0.3535, 0.1178, 0.6408], ["P", "4e", 0.116, 0.6079, 0.3917], ["O", "2a", 0, 0, 0], ["O", "4e", 0.0846, 0.2302, 0.171], ["O", "4e", 0.1033, 0.5367, 0.2047], ["O", "4e", 0.4147, 0.6454, 0.5359]], "relaxed_in": "r²SCAN", "starting_structure": "a calculated one from the Materials Project"}, "values": {"electronic_permittivity": 3.26, "refractive_index": 1.81, "principal_refractive_indices": [1.789, 1.805, 1.825], "birefringence": 0.036, "reflectance_below_the_gap": 0.083, "electronic_polarisability_Å3_per_formula_unit": 17.5, "electronic_permittivity_tensor": [[3.21, 0, 0.02], [0, 3.26, 0], [0.02, 0, 3.33]], "born_charges_e": [{"site": "Sn", "mean": 3.06, "tensor": [[3.01, 0.19, 0], [-0.05, 2.84, 0.1], [-0.11, -0.1, 3.35]]}, {"site": "P", "mean": 4.19, "tensor": [[4.03, -0.02, 0.05], [0.01, 4.25, -0.03], [0.44, 0.19, 4.28]]}, {"site": "O1", "mean": -2.08, "tensor": [[-2.18, 1.25, 0.75], [1.3, -2.36, -0.83], [0.76, -0.86, -1.7]]}, {"site": "O2", "mean": -2.1, "tensor": [[-2.27, -1.4, -0.1], [-1.63, -2.79, -0.1], [-0.25, -0.15, -1.25]]}, {"site": "O3", "mean": -2.12, "tensor": [[-2.01, 1.02, 0.48], [1.03, -1.88, -0.67], [0.28, -0.7, -2.48]]}, {"site": "O4", "mean": -1.98, "tensor": [[-1.67, -0.25, -0.8], [-0.26, -1.24, 0.22], [-0.73, -0.02, -3.04]]}]}, "ground_state": {"method": "r²SCAN", "program": "dft", "energy_above_hull_meV_per_atom": 16, "magnetic_order": "none"}, "notes_on_the_results": {"notes": ["The field's k-mesh was a little too coarse. So HSE06's response is corrected by two thirds of the change that r²SCAN shows from that mesh to a converged one, since HSE06's electronic permittivity changed by about that share in our tests. Uncorrected, the mean electronic permittivity is 3.22.", "The structure's stability wasn't tested in HSE06. In r²SCAN a vibration at Γ is imaginary, at 88i cm⁻¹.", "The remaining notes are on the crystal's structure and ground state.", "The crystal lies 16 meV per atom above another structure of this formula, a measured one (COD 4000542) in space group P-1."]}, "run_times": {"this_property": ["HSE06 single point (22 atoms, 8 k-points): 18 s on 16 vCPUs (AMD EPYC).", "HSE06 DFPT permittivity and Born charges with their ground state (22 atoms, 8 k-points): 8.3 min on 16 vCPUs (AMD EPYC).", "r²SCAN DFPT permittivity and Born charges with their ground state (22 atoms, 8 k-points): 50 s on 16 vCPUs (AMD EPYC).", "r²SCAN DFPT permittivity and Born charges with their ground state (22 atoms, 36 k-points, further k-points of its own for the field's response): 53 s on 16 vCPUs (Intel Xeon).", "Together these used 2.8 vCPU-hours."]}}